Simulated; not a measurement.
{"formula": "KErO2", "space_group": "R-3m", "property": "point defect", "of": {"defect": "O vacancy"}, "method": {"name": "HSE06 supercell at one k-point, with the atoms held where r²SCAN left them after a search in PBEsol, and corrected for its size", "program": "VASP 6.6.1, with our DFT code for the band gap and the permittivities, and pydefect 0.10.1 for the correction", "known_error": "Seven anion vacancies' levels were 0.5 eV from measured ones on average."}, "notes": ["Charges from +2 to 0 were calculated, in a supercell of 64 atoms whose images lie 10.0 Å apart. There, at one mean-value k-point, away from Γ, VASP relaxed five defect structures with PBEsol, and then, with r²SCAN, the best at each charge that the defect held. A relaxation stops, often at its first step in the second functional, once it is predicted to gain under 4 meV more in the first or 8 meV in the second, and that gain is counted. One that runs out of steps may have up to 50 meV left. The size correction (after Kumagai and Oba) uses a static permittivity of 8.4 to 15.4 by axis.", "The remaining notes are on the crystal's structure and ground state.", "Er is calculated as trivalent, with its 4f electrons held in the core, so their moment and levels are left out. Its PAW file is pslibrary's, regenerated with an added f projector that was set by agreement with VASP.", "The gap in r²SCAN is usually too narrow, but the 4f levels that are left out, above all Pr's and Tb's, can really lie inside a wide gap, and make the real one narrower still."], "caution": "Some of these results are doubtful; see the notes after them.", "values": {"host_band_gap_eV": 5.64, "stable_charges": [2, 1, 0], "further_charges_may_be_stable": true, "transition_levels": [{"charges": "+2/+1", "above_valence_band_eV": 2.61, "below_conduction_band_eV": 3.03}, {"charges": "+1/0", "above_valence_band_eV": 4.17, "below_conduction_band_eV": 1.47}]}, "structure": {"cell": {"a": 3.409, "c": 18.545}, "sites": [["K", "3a", 0, 0, 0], ["Er", "3b", 0, 0, 0.5], ["O", "6c", 0, 0, 0.2282]], "relaxed_in": "r²SCAN", "starting_structure": "a calculated one from the Materials Project"}, "ground_state": {"method": "r²SCAN", "program": "our DFT code", "energy_above_hull_meV_per_atom": 0, "magnetic_order_without_4f_moments": "none"}, "notes_on_the_results": {"notes": ["VASP then ran HSE06 on three of the defect's structures and on the perfect cell, with the atoms held. Those are the states that were stable in r²SCAN or might become so, and the hybrid hasn't tested any other charge. The valence-band top is the perfect cell's highest level, moved by r²SCAN's step from its k-point to the true top, and the gap of 5.6 eV is HSE06's by our DFT code. The 4f electrons of Er are held in the core, so any band edge, level or trapping that they would bring is left out.", "As the Fermi level rises through the gap, the defect's charge goes from +2 to +1, then 0. (+2/+1) lies 2.61 eV above the valence-band top and 3.03 eV below the conduction-band bottom. (+1/0) lies 4.17 eV above the valence-band top and 1.47 eV below the conduction-band bottom. No negative state was found to be stable in the gap.", "Counting from the valence-band top, the study from r²SCAN's energies, in the same gap, has (+2/+1) at 2.56 eV; (+1/0) at 4.20 eV.", "At a charge of +2, its 3 nearest Er (at first 2.27 Å away) move about 0.25 Å outwards, and its 3 nearest K (at first 2.77 Å away) move about 0.1 Å outwards. At a charge of +1, with one unpaired electron and 85% of the atoms' spin on three Er and three K, its 3 nearest Er (at first 2.27 Å away) move about 0.15 Å outwards, and its 3 nearest K (at first 2.77 Å away) move about 0.05 Å outwards. At a charge of 0, its 3 nearest Er (at first 2.27 Å away) move about 0.05 Å outwards, and its 3 nearest K (at first 2.77 Å away) move about 0.05 Å outwards.", "No run was made at a negative charge, since the search stops where PBEsol shows no level of the defect's own for more electrons, so such a state isn't ruled out.", "HSE06 often makes so wide a gap too narrow, by a few tenths of an eV or, in the widest, by over 2 eV, so levels may lie further from one edge or both than is given, and one just inside the true gap may be missed.", "The remaining notes are on the crystal's structure and ground state.", "Learned potentials relaxed some other structures of this formula and put them higher, and DFT didn't calculate them, so one may still be lower."]}, "run_times": {"this_property": ["Our DFT code, r²SCAN single point (4 atoms, 196 k-points): 5 s on 4 vCPUs (AMD EPYC).", "Our DFT code, HSE06 single point with band energies (4 atoms, 100 k-points, bands at 1 k-point): 14 s on 16 vCPUs (AMD EPYC).", "Our DFT code, r²SCAN single point with band energies (4 atoms, 432 k-points, bands at 4 k-points): 6 s on 4 vCPUs (AMD EPYC).", "Our DFT code, r²SCAN DFPT Γ-point phonons, permittivity and Born charges with their ground state (4 atoms, 196 k-points, 256-point k-mesh for the field's response in a reduced basis, 480-point k-mesh for the sum of the electric susceptibility): 1.8 min on 4 vCPUs (AMD EPYC).", "pydefect, finite-size charge corrections, 7 runs: 2 s each on 4 vCPUs (AMD EPYC), summing to 14 s.", "Its runs, timed or not, include those on the perfect crystal, and the semilocal search for the defect's structures."]}}